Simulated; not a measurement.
{"formula": "Na5Au3", "space_group": "I4/mcm", "property": "orbital make-up of the electronic states", "method": {"name": "r²SCAN, with Löwdin's projections of the states", "program": "our DFT code", "known_error": "In our tests on 61 crystals, our DFT code and VASP agreed within 0.05 eV on a centre and 1 point on a share nine times in ten, but another choice of orbitals often changes a share by 10 to 60% of itself, and typically moves a centre by 0.1 eV, or by 0.3 for an early metal's d and 0.7 for a metal's p."}, "notes": ["Our DFT code projects the states on free atoms' orbitals, made orthogonal by Löwdin's method, and our own script averages over energy, so counts and shares are approximate.", "A shell's centre is the mean energy of the middle 80% of its filled states, over all its element's atoms, and its marks are the means around their 10% and 90% points. Its count includes its share of the bonds, so a formally empty shell has one too.", "Energies are from the Fermi level, and states are counted down to −12 eV. A shell may have gaps between its marks, so its centre is a mean and needn't be a level. Weight in a distant band can pull a mark far out, and the centre too.", "Densities of states are of both spins, and are converged to about 5%, except beside narrow peaks and in dips. Those at the Fermi level are averaged over about 0.1 eV, so beside a steep edge they take in its tail.", "These states are calculated without spin–orbit coupling, which would split Au 5d."], "caution": "Some of these results are doubtful; see the notes after them.", "structure": {"cell": {"a": 11.632, "c": 5.452}, "sites": [["Na", "4b", 0, 0.5, 0.25], ["Na", "16k", 0.0824, 0.2181, 0], ["Au", "4a", 0, 0, 0.25], ["Au", "8h", 0.1615, 0.6615, 0]], "relaxed_in": "r²SCAN", "starting_structure": "a calculated one from the Alexandria database"}, "values": {"filled_shells": {"Au 5d": {"electrons_per_atom": 9.9, "centre_eV": -4.14, "lower_mark_eV": -4.7, "upper_mark_eV": -3.6}}, "states_at_the_fermi_level_per_eV_per_atom": 0.29, "mean_states_per_eV_per_atom_in_ranges_from_the_fermi_level": {"−1.5 to 0 eV": 0.21, "−0.3 to 0 eV": 0.27, "0 to 0.3 eV": 0.28, "0 to 1.5 eV": 0.34}, "shares_at_the_fermi_level_percent": {"Au 5d": 3, "the rest": 97}, "states_at_the_fermi_level_per_eV_per_atom_of_its_element": {"Au 5d": 0.026}}, "ground_state": {"method": "r²SCAN", "program": "our DFT code", "energy_above_hull_meV_per_atom": 27, "magnetic_order": "none"}, "notes_on_the_results": {"notes": ["Within 1.5 eV of the Fermi level the density of states, per eV and atom and averaged over about 0.1 eV, is highest (0.45) at the upper end of that range. Within 1.5 eV of the Fermi level it is lowest (0.024) at the lower end of that range.", "The rest of the states lies in shells that aren't named, such as most elements' outer s, or in no orbital, as between the atoms. At the Fermi level it is so large that the named shells are a poor description. Most metals' empty p shells aren't projected on, so their neighbours' counts and shares take in part of that weight."]}, "run_times": {"this_property": ["Our DFT code, r²SCAN single point with density of states (16 atoms, 7×7×7 k-mesh, 13×13×13 k-mesh for the density of states): 63 s on 16 vCPUs (Intel Xeon)."]}}